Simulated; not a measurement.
{"formula": "Cr2Rh5Ge", "space_group": "Pbam", "property": "Bader charges", "method": {"name": "r²SCAN, with Bader's analysis of the density", "program": "our DFT code", "known_error": "In our tests on over 100 crystals, our DFT code's and VASP's mean charges of an element differed by 0.01 e in the median, and by about 0.3 e at most, in perchlorates, where our DFT code's match a calculation with all the electrons."}, "notes": ["Sites are numbered by element in the order of the structure's list, and are given only where an element's atoms differ by 0.05 e or more.", "A Bader charge is not an oxidation state: in a salt it's usually smaller, and in an alloy it also counts how the atoms share the space.", "Our own script averages the atoms' charges, and gives any maximum of the density on a bond between two like atoms of a non-metal or metalloid to those atoms.", "Electrons between the atoms, as in an electride, count as an atom's unless the density has a maximum there.", "The remaining notes are on the crystal's structure and ground state.", "r²SCAN puts the magnetic metals Cr, Fe and Co too low in energy beside many of their compounds, so one that has been made can seem unstable, most of all where that element is among its competing phases.", "r²SCAN can give a metal moments that are too large, or that the real one lacks, and can choose the wrong order."], "structure": {"cell": {"a": 5.313, "b": 10.53, "c": 3.901}, "sites": [["Cr", "4g", 0.1913, 0.1393, 0], ["Rh", "2b", 0, 0, 0.5], ["Rh", "4g", 0.1988, 0.3882, 0], ["Rh", "4h", 0.0548, 0.7455, 0.5], ["Ge", "2d", 0, 0.5, 0.5]], "relaxed_in": "r²SCAN", "starting_structure": "a guess, made by putting other elements into another crystal's structure, and relaxing or resizing it with learned potentials"}, "values": {"mean_charges_e": {"Cr": 1.01, "Rh": -0.47, "Ge": 0.32}, "charges_of_unlike_sites_e": {"Rh1": -0.47, "Rh2": -0.51, "Rh3": -0.42}, "mean_basin_volumes_Å3": {"Cr": 9.7, "Rh": 15.5, "Ge": 12.5}}, "ground_state": {"method": "r²SCAN", "program": "our DFT code", "energy_above_hull_meV_per_atom": 7, "magnetic_order": "ferromagnetic"}, "run_times": {"this_property": ["Our DFT code, r²SCAN single point with Bader charges (16 atoms, 420 k-points, spin-polarised): 1.7 min on 16 vCPUs (Intel Xeon)."]}}